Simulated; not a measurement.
{"formula": "VCrRhIr", "space_group": "Pmmm", "property": "magnetocrystalline anisotropy and orbital moments", "method": {"name": "r²SCAN with spin–orbit coupling, in the projected form, by second variation, summed by tetrahedra", "program": "dft", "known_error": "On 20 ferromagnetic metals in our tests, given their measured structures and orders, it had the measured easy direction for 16 and the anisotropy constant within a factor of two for 10, but another order can reverse its sign. r²SCAN has no unique form for spins that can tilt. On 60 random magnets with small cells, in the DFT code but with smearing, older PAW data and coarser k-meshes, the spin–orbit part in its multicollinear form, which we trust less, differed from the projected form's by a median of 21%, and had the other sign for 6. In the projected form, second variation came within 10% of self-consistent runs for 56 of the 58 of those that had both."}, "notes": ["With so heavy an element, second variation can be a third off a self-consistent result.", "The anisotropy is for 0 K, and includes the dipolar energy. We haven't tested the orbital moments against measurements.", "The remaining notes are on the crystal's structure and ground state.", "r²SCAN puts the magnetic metals Cr, Fe and Co too low in energy beside many of their compounds, so one that has been made can seem unstable, most of all where that element is among its competing phases.", "r²SCAN can give a metal moments that are too large, or that the real one lacks, and can choose the wrong order."], "structure": {"cell": {"a": 3.595, "b": 3.902, "c": 3.858}, "sites": [["V", "1a", 0, 0, 0], ["Cr", "1g", 0, 0.5, 0.5], ["Rh", "1f", 0.5, 0.5, 0], ["Ir", "1d", 0.5, 0, 0.5]], "relaxed_in": "r²SCAN", "starting_structure": "a calculated one from the Alexandria database"}, "values": {"anisotropy_constant_MJ_per_m3": 0.79, "anisotropy_energy_meV_per_magnetic_atom": 0.27, "easy_axis": "a", "hard_axis": "b", "direction_is_clear_of_the_k_point_error": true, "orbital_moments_μB": {"spins along a": {"Cr": 0.012}, "spins along c": {"Cr": 0.027}}}, "ground_state": {"method": "r²SCAN", "program": "dft", "energy_above_hull_meV_per_atom": 39, "magnetic_order": "antiferromagnetic"}, "notes_on_the_results": {"notes": ["In the calculated order, spins are opposed in all of the Cr–Cr pairs at 3.59 Å and in all at 3.86 Å. The real crystal's pattern can be another.", "Spin–orbit coupling is added to the collinear state by second variation. In r²SCAN the spin moments within atomic spheres are Cr ±2.64 μB.", "The easiest direction is a. Spins along c cost 0.266 meV per magnetic atom more, and along b, the hardest, 0.429. The barrier between the first two is K = 0.79 MJ/m³, to within about 0.03 from the k-points and how they are summed.", "In meV per magnetic atom, the energy along c less that along a is made of +0.283 from spin–orbit coupling in second variation with smearing, −0.011 from removing the smearing and −0.006 from the dipolar fields between the atoms (without a sample's shape). Half the change in each element's spin–orbit energy is V −0.025, Cr −0.119, Rh +0.146, Ir +0.227. That splits what two elements cause together equally between them, and would add up to the first part if second order were exact.", "Orbital moments are means over a site's atoms, projected on orthogonalised (Löwdin) atomic orbitals, in second variation, and positive where parallel to the atom's spin.", "The dipolar part is summed over the spin density of the run without spin–orbit coupling. It leaves out each atom's field on itself, taking an atom to be all the points that lie nearest to it.", "In its projected form, r²SCAN sees the spin density only along the direction that is being tested, so a tilt of the spins away from that direction has no exchange field.", "The finest k-mesh has 9,261 points. The directions' energies are summed on it by tetrahedra, which have no smearing but converge more slowly with the k-mesh. The density, the spin and orbital moments and the elements' shares have a Gaussian smearing of 0.1 eV. The PAW data and the cutoff, of 627 eV, are the defaults of the DFT code."]}, "run_times": {"this_property": ["r²SCAN single point (8 atoms, 7×7×7 k-mesh, spin-polarised): 36 s on 4 vCPUs (Intel Xeon).", "NumPy and SciPy, dipolar sum over the spin density: 5 s on 4 vCPUs (Intel Xeon).", "r²SCAN single point with force-theorem magnetic anisotropy, continued from the converged state, 2 runs (8 atoms, 7×7×7 k-mesh, spin-polarised): 5.9 min (14×14×14 k-mesh for the non-self-consistent bands) and 14 min (21×21×21 k-mesh for the non-self-consistent bands) on 4 vCPUs (Intel Xeon).", "Together these used 81 vCPU-minutes."]}}